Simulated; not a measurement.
{"formula": "Y3Mg3CuZnGa", "space_group": "P-6", "property": "relaxed structure and formation energy", "method": {"name": "r²SCAN", "program": "dft", "known_error": "On alloys and other crystals with few anions or none in our tests, it missed measured formation enthalpies by 0.05 eV per atom and volumes by 1.5% on average. Its competing phases and elements may have used any of our builds. Put on one zero, their energies agreed within 0.13 meV per atom in nine of ten, but about one magnetic run in fifty ended in another state."}, "notes": ["A learned potential took the relaxation's first steps, and DFT finished it. No distortion of lower symmetry was looked for, except any that an order of spins or orbitals brings, so the crystal may be unstable against one.", "The hull is built from a list of measured and predicted phases of these elements, in the same method. Most of those were relaxed by a learned potential and then loosely by DFT, which in a few left the potential's cell as it was.", "In our tests the cohesive energies of 22 transition metals missed by 0.4 eV per atom on average, and a compound carries its elements' errors in proportion.", "The states at the Fermi level are averaged over about 0.1 eV.", "Our list of phases has no other structure of this formula, so none was compared."], "structure": {"cell": {"a": 7.307, "c": 4.313}, "sites": [["Y", "3j", 0.4145, 0.0047, 0], ["Mg", "3k", 0.0011, 0.7605, 0.5], ["Cu", "1a", 0, 0, 0], ["Zn", "1d", "1/3", "2/3", 0.5], ["Ga", "1f", "2/3", "1/3", 0.5]], "relaxed_in": "r²SCAN", "before_relaxation": {"source": "a calculated one from the Open Quantum Materials Database", "space_group": "P-6", "cell": {"a": 7.444, "c": 4.172}, "sites": [["Y", "3j", 0.4109, 0.0015, 0], ["Mg", "3k", 0.0002, 0.758, 0.5], ["Cu", "1a", 0, 0, 0], ["Zn", "1d", "1/3", "2/3", 0.5], ["Ga", "1f", "2/3", "1/3", 0.5]]}}, "values": {"formation_energy_eV_per_atom": -0.38, "energy_above_hull_meV_per_atom": 4, "cohesive_energy_eV_per_atom": 3.24, "band_gap_eV": 0.0, "states_at_fermi_level_per_eV_per_atom": 0.67, "unenhanced_sommerfeld_coefficient_mJ_per_K2_per_mol_of_atoms": 1.58, "density_g_per_cm3": 4.48, "volume_Å3_per_atom": 22.16, "magnetic_order": "none", "dimensions_of_bonding": 3, "is_polar": false, "nearest_neighbours_Å": {"Mg–Cu": 2.78, "Mg–Zn": 2.83, "Mg–Ga": 2.84, "Y–Cu": 3.01}, "neighbours": {"Y": "1 Cu at 3.01 Å, 2 Ga at 3.06 Å, 2 Zn at 3.10 Å and 6 Mg (2 at 3.33, 2 at 3.39 and 2 at 3.40 Å)", "Mg": "2 Cu at 2.78 Å, 1 Zn at 2.83 Å, 1 Ga at 2.84 Å, 2 Mg at 3.04 Å and 6 Y (2 at 3.33, 2 at 3.39 and 2 at 3.40 Å)", "Cu": "6 Mg at 2.78 Å and 3 Y at 3.01 Å", "Zn": "3 Mg at 2.83 Å and 6 Y at 3.10 Å", "Ga": "3 Mg at 2.84 Å and 6 Y at 3.06 Å"}, "shortest_distances_of_other_pairs_Å": {"Y–Y": 3.77}, "lowest_mixture_of_other_formulas": [{"formula": "Y3Mg3CuZn2", "space_group": "P-62m", "share_of_atoms": 0.5, "formation_energy_eV_per_atom": -0.284, "structure_is_from": "OQMD"}, {"formula": "Y3Mg3CuGa2", "space_group": "P-62m", "share_of_atoms": 0.5, "formation_energy_eV_per_atom": -0.483, "structure_is_from": "OQMD"}], "energy_above_that_mixture_meV_per_atom": 4}, "notes_on_the_results": {"notes": ["The formation energy is relative to hcp Y (ferromagnetic in r²SCAN, unlike the real metal; the moments lower that metal by about 40 meV per Y atom), hcp Mg, fcc Cu, hcp Zn and α-Ga.", "No lower state came from starting with parallel or opposed spins."]}, "run_times": {"relaxation_and_ground_state": ["The learned potential PET-MAD, first guess at the structure, which DFT may not use (9 atoms): 14 s on 4 vCPUs (AMD EPYC).", "r²SCAN single point, 7 runs (9 atoms): from 13 s (200 k-points, light settings) to 30 s (588 k-points) on 4 vCPUs (AMD EPYC), summing to 2.3 min.", "r²SCAN single point, 5 runs (spin-polarised, light settings): from 13 s (9 atoms, 200 k-points) to 47 s (18 atoms, 144 k-points) on 16 vCPUs (AMD EPYC), summing to 2.5 min.", "r²SCAN relaxation, 2 runs (9 atoms): 13 s (225 k-points, 7 steps) and 17 s (588 k-points, 4 steps) on 16 vCPUs (AMD EPYC).", "r²SCAN single point with band energies (9 atoms, 324 k-points, bands at 146 k-points): 13 s on 16 vCPUs (AMD EPYC).", "Together these used 62 vCPU-minutes."]}}